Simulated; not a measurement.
{"formula": "K3NpO2F5", "space_group": "I4_1/a", "property": "electric field gradients and quadrupole couplings", "method": {"name": "r²SCAN+U (U = 1 eV on Np)", "program": "dft", "known_error": "In our tests on 74 crystals, none a known magnet or with a U, 83 quadrupole couplings lay typically 10% from the measured ones, but small ones can be far off, and in four salts with nearly degenerate d orbitals Fe's Mössbauer splittings were mostly 1.6 to 3 times too large."}, "notes": ["The gradients are for atoms at rest. Vzz is the tensor's principal value of largest size. A coupling is the size of eQVzz/h, for the isotope's tabulated quadrupole moment Q (Stone, IAEA, INDC(NDS)-0833, 2021). A site's number counts its element's sites in the structure's order.", "Spin–orbit coupling is left out, which can move the gradients at and beside Np. In our tests it moved some heavy elements' by next to nothing, and Bi's in Bi₂Se₃ by over half.", "The gradients are those of the magnetic state, whose order, uneven filling of the orbitals or slight distortion can give a site a gradient or an asymmetry that the structure's symmetry forbids. Where it makes a site's atoms differ, the largest is given. An NQR line leaves out the hyperfine field of that order, which would split it.", "The remaining notes are on the crystal's structure and ground state.", "The ground state's moments on neptunium are the spins alone, without the orbital moments that spin–orbit coupling brings. The real moments on neptunium, and their order, may be quite different, or they may vanish.", "With spin–orbit coupling a gap in r²SCAN+U is usually too narrow, so it needn't be nearer the real one than the gap without.", "r²SCAN+U can choose the wrong magnetic order, or give one to a crystal that really has none."], "caution": "The crystal's structure or ground state is in some doubt; see the notes after the results.", "structure": {"origin_choice": 2, "cell": {"a": 9.099, "c": 18.012}, "sites": [["K", "4a", 0, 0.25, 0.125], ["K", "4b", 0, 0.25, 0.625], ["K", "16f", 0.2066, 0.0137, 0.4854], ["Np", "8e", 0, 0.25, 0.3512], ["O", "16f", 0.0445, 0.4419, 0.8993], ["F", "8e", 0, 0.25, 0.4794], ["F", "16f", 0.0195, 0.3962, 0.2519], ["F", "16f", 0.0549, 0.4799, 0.3933]], "relaxed_in": "r²SCAN+U (U = 1 eV on Np)", "starting_structure": "a measured one from the Crystallography Open Database"}, "values": {"sites": {"K1": {"Vzz_1e21_V_per_m2": -2.56, "asymmetry": 0.0, "Vzz_axis": "along c", "isotope": "39K", "quadrupole_coupling_size_MHz": 3.74, "highest_NQR_line_MHz": 1.87}, "K2": {"Vzz_1e21_V_per_m2": 0.79, "asymmetry": 0.0, "Vzz_axis": "along c (towards a neighbouring F)", "isotope": "39K", "quadrupole_coupling_size_MHz": 1.16, "highest_NQR_line_MHz": 0.578}, "K3": {"Vzz_1e21_V_per_m2": -1.76, "asymmetry": 0.59, "Vzz_axis": "at 18° to its shortest bond (to F)", "isotope": "39K", "quadrupole_coupling_size_MHz": 2.57, "highest_NQR_line_MHz": 1.36}, "Np": {"Vzz_1e21_V_per_m2": null}, "O": {"Vzz_1e21_V_per_m2": 3.38, "asymmetry": 0.18, "isotope": "17O", "quadrupole_coupling_size_MHz": 2.09, "highest_NQR_line_MHz": 0.624}, "F1": {"Vzz_1e21_V_per_m2": 4.25, "asymmetry": 0.34}, "F2": {"Vzz_1e21_V_per_m2": 3.88, "asymmetry": 0.1}, "F3": {"Vzz_1e21_V_per_m2": 3.92, "asymmetry": 0.38}}}, "ground_state": {"method": "r²SCAN+U", "program": "dft", "energy_above_hull_meV_per_atom": 0, "magnetic_order": "ferromagnetic", "kind_of_order_is_decided_in_this_method": false}, "notes_on_the_results": {"notes": ["In 10²¹ V/m², Vzz comes out as +113 (asymmetry 0.02) at Np. That isn't given as a value, since the f shell may be partly filled, and this calculation can't be relied on for which of its orbitals are filled.", "The remaining notes are on the crystal's structure and ground state.", "The magnetic order is undecided, since the lowest states are too close to rank with confidence.", "The electrons with a U may settle in several states, and this is the lowest that a search found in this cell.", "The ground state's band edges weren't searched for again with spin–orbit coupling, so its gap with that may be too wide."]}, "run_times": {"this_property": ["r²SCAN+U single point with electric field gradients (44 atoms, 4×4×4 k-mesh, spin-polarised): 64 s on 16 vCPUs (AMD EPYC)."]}}